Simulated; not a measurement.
{"material": "amorphous Ti₀.₅Y₀.₅O₁.₂₇N₀.₃₂ on monolayer MoS₂", "family": "amorphous insulators on monolayer channels", "design": {"channel": "MoS2", "host": "Y", "guest": "Ti", "share": 0.5, "nitrogen": 0.2}, "what": "band alignment of amorphous Ti₀.₅Y₀.₅O₁.₂₇N₀.₃₂ and monolayer MoS₂, as the mean of 16 stacks", "method": "A stack is periodic, with one perfect trigonal prismatic sheet of 12 formula units between the two faces of a film of the insulator. The film was melted and quenched alone by the learned potential PET-MAD, with every mass set to 25 u, and four hydrogens on each face, which extra anions balance (two H₂O in an oxide). Restraints kept it within 21 Å, the anions apart, and each hydrogen on an anion near its face. That potential, with D3's dispersion, laid the sheet on the film and set the stack's height. Then r²SCAN+rVV10 relaxed its atoms for up to about eight steps at Γ, and r²SCAN at one other k-point lined up the sheet and the film's middle by the potentials at their atoms. The insulator's edges are medians over 6 cells of the glass alone, which PET-MAD quenched and r²SCAN relaxed. They are from PBE0 with 1/ε∞ of exact exchange, in one snapshot of PET-MAD's zero-point and 300 K vibrations. The sheet is cut from the 2H crystal, as r²SCAN+rVV10 relaxes that. Its edges are the free sheet's in HSE06, each moved as spin–orbit coupling moves r²SCAN's. The code is our DFT code, but for the crystal, the spin–orbit shifts and the glass's ε∞, which are VASP's. The optical permittivity is from r²SCAN in VASP.", "check_against_measurements": {"summary": "This method failed its check, against 20 barriers for holes by photoemission on MoS₂ and WS₂ of one or more layers. A change of insulator was 1.31 eV off (root mean square), where 0.5 was allowed and predicting no change gives 1.28. The values were 1.0 eV off, and the worst, one each of TiO₂ and ZnO, 2.5 eV. Three changes of channel on silica were 0.95 eV off, against 0.57. Six conduction edges by internal photoemission were from 0.4 eV too low to 1.4 eV too high. These figures are from before hydrogen was tethered to the anions in the melt. The channel's gap, which the barrier for electrons subtracts, is unchecked, as are the density, the permittivity and the bonds.", "properties": {}}, "caveats": ["The barriers rest on the dipoles of the film's faces, which the potential and the assumed amount of hydrogen set, and the standard errors leave that out. The potential feels no long-range field, and nothing keeps a film unpolarised. So a stack's barriers are for the film's middle, between faces whose own can differ by 2 eV. An insulator that is grown on a sheet may meet it quite differently, and its screening of the sheet's gap isn't included.", "A stack has a gap if r²SCAN gives it over 0.3 eV at its one k-point. The others are averaged in, and the mean is unsound if they are the majority.", "By our own rule, a cell is partly crystallised if its cations' strongest Bragg peak is over half a perfect crystal's. Glassy ones have 0.15 to 0.4 of it, and some lie between.", "The hybrid's gaps of these glasses can miss those of real films by about 2 eV either way. Silica's is 9.9 eV against a measured 8.9 (Afanas'ev and Stesmans, 2000).", "The quick quench leaves defects in some films, such as molecules of water, or silicon with under four anions."], "against_photoemission": "This very pair wasn't compared. In the check's TiO₂ on monolayer MoS₂, the barrier for holes is within 0.1 eV of one group's measured value. In the check's TiO₂ on multilayer MoS₂, the barrier for holes is 2.49 eV above one group's measured value. Those two groups' measurements conflict by about 2.5 eV, once the calculated change with thickness is allowed for. Nitrogen moves the valence edge, and this design may miss by another amount.", "percent_of_stacks_with_a_gap": 100.0, "channel_gap_ev": 2.088, "values": {"electron_barrier_ev": 2.065, "hole_barrier_ev": 0.09, "insulator_gap_ev": 4.243, "density_g_cm3": 4.466, "optical_permittivity": 4.835}, "standard_errors_of_sampling": {"electron_barrier_ev": 0.12, "hole_barrier_ev": 0.099, "insulator_gap_ev": 0.097, "density_g_cm3": 0.047, "optical_permittivity": 0.069}, "standard_deviation_between_stacks_ev": 0.325, "with_the_glass_edges_from": {"r2scan": {"electron_barrier_ev": 1.408, "hole_barrier_ev": -0.562}, "hse06": {"electron_barrier_ev": 1.877, "hole_barrier_ev": -0.041}, "dielectric_dependent_pbe0_at_rest": {"electron_barrier_ev": 2.062, "hole_barrier_ev": 0.111}}, "partly_crystallised_but_counted_with_the_rest": {"stacks": "1 of 16", "cells_of_the_glass": "0 of 6"}, "estimate_for_four_sheets": {"how": "No such stack was calculated. Four free sheets' edges are placed by the potentials at their outermost sheet's atoms, in the monolayer's line-up. They are from a 6×6 k-mesh, which can widen the gap by about 0.1 eV.", "electron_barrier_ev": 2.073, "hole_barrier_ev": 0.63, "channel_gap_ev": 1.541}, "definitions": "The barrier for holes is the channel's valence edge less the insulator's, and that for electrons is the insulator's conduction edge less the channel's. By our own rule, the glass's valence edge passes over one filled level for every 20 anions, which in oxides usually puts it 0.2 to 0.7 eV under the highest, and with nitrogen can put it further. Its conduction edge passes over up to as many empty levels that are spread over fewer than ten atoms.", "run_times": ["r²SCAN and HSE06 on the channel in our DFT code, 2 runs (3 to 12 atoms): 8 to 30 s each on 16 vCPUs (AMD EPYC, Intel Xeon).", "melt, quench and vibrations of the glass with PET-MAD, 6 runs (104 atoms): 1,486 to 3,245 s each on 4 vCPUs (AMD EPYC).", "r²SCAN relaxation of the glass in our DFT code, 6 runs (104 atoms): 222 to 560 s each on 16 vCPUs (AMD EPYC).", "levels of the glass in our DFT code, once with HSE06 and twice with dielectric-dependent PBE0, 6 runs (104 atoms): 264 to 636 s each on 16 vCPUs (AMD EPYC, Intel Xeon).", "melt and quench of the film with PET-MAD, 16 runs (126 atoms): 1,068 to 2,293 s each on 4 vCPUs (AMD EPYC, Intel Xeon).", "relaxation of the sheet on the film with PET-MAD and D3, 16 runs (162 atoms): 354 to 714 s each on 4 vCPUs (AMD EPYC, Intel Xeon).", "r²SCAN+rVV10 relaxation of the stack in our DFT code, 16 runs (162 atoms): 73 to 143 s each on 16 vCPUs (AMD EPYC, Intel Xeon)."]}